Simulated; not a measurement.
{"formula": "HfS2", "space_group": "Fd-3m", "property": "point defect", "of": {"defect": "Hf vacancy"}, "method": {"name": "r²SCAN supercell at one k-point, searched from several starting structures in PBEsol, corrected for its size, and set against HSE06's band edges", "program": "VASP 6.6.1, with our DFT code for the band edges and the permittivity, and pydefect 0.10.1 for the correction"}, "notes": ["At a charge of −2 or above, the vacancy's holes can bond the anions around it in many ways. So further starting structures brought those anions together, or moved one towards the empty site. The most promising new structures, if any, were also relaxed in r²SCAN, and count where it finds them clearly lower. A still lower one isn't ruled out."], "caution": "Some of these results are doubtful; see the notes after them.", "values": {"host_band_gap_eV": 1.43, "stable_charges": [2, 0, -2, -4], "further_charges_may_be_stable": true, "transition_levels": [{"charges": "+2/0", "above_valence_band_eV": 0.54, "below_conduction_band_eV": 0.89}, {"charges": "0/-2", "above_valence_band_eV": 0.99, "below_conduction_band_eV": 0.44}, {"charges": "-2/-4", "above_valence_band_eV": 1.05, "below_conduction_band_eV": 0.39}], "formation_energy_with_fermi_level_at_valence_band_top_eV": {"+2": 1.77, "+1": 2.48, "0": 2.85, "-2": 4.84, "-4": 6.93}, "formation_energy_with_fermi_level_in_mid_gap_eV": 2.85, "growth_for_these_energies": {"favours_the_defect": "most", "chemical_potentials_from_elements_at_0_K_eV": {"Hf": -5.18}, "in_equilibrium_with": ["solid HfS₃ from the Materials Project"]}, "opposite_growth": {"chemical_potentials_from_elements_at_0_K_eV": {"Hf": -1.55}, "in_equilibrium_with": ["solid Hf₅S₈ (structure by analogy)"], "adds_to_formation_energy_eV": 3.64}}, "structure": {"origin_choice": 2, "cell": {"a": 10.359}, "sites": [["Hf", "16c", 0, 0, 0], ["S", "32e", 0.246, 0.246, 0.246]], "relaxed_in": "r²SCAN", "starting_structure": "a calculated one from the Alexandria database"}, "ground_state": {"method": "r²SCAN", "program": "our DFT code", "energy_above_hull_meV_per_atom": 9, "magnetic_order": "none"}, "notes_on_the_results": {"notes": ["Charges from +2 to −4 were calculated, in a supercell of 48 atoms whose images lie 10.4 Å apart. There, at one mean-value k-point, away from Γ, VASP relaxed 29 defect structures with PBEsol, and then, with r²SCAN, the best at each charge that the defect held. A relaxation stops, often at its first step in the second functional, once it is predicted to gain under 4 meV more in the first or 8 meV in the second, and that gain is counted. One that runs out of steps may have up to 50 meV left. The size correction (after Kumagai and Oba) uses a static permittivity of 34.", "Aligned by the mean electrostatic potential, HSE06's valence-band top lies 0.30 eV below r²SCAN's, and its conduction-band bottom 0.16 eV above r²SCAN's, whose gap is 0.98 eV with the supercell's settings. These values leave out spin–orbit coupling, which narrows the ground state's gap by 0.05 eV. Unless it is said below, a deep level stays put while those edges move, so its depth changes by that edge's shift.", "The level (+2/0) takes more than one electron at once (negative U), and there the charge +1 lies 0.17 eV higher. The level (0/−2) is where those two charges cross, but the charge −1 may be stable between them, since its hole might trap itself in so polar a crystal, and no distortion that would trap it was calculated. The charge of 0 may not be stable at all, since the state at a charge of −1 may lie lower. The level (−2/−4) takes more than one electron at once (negative U), and there the charge −3 lies 0.35 eV higher with its hole self-trapped (and its self-interaction taken out).", "At a charge of −4, its 6 nearest S (at first 2.55 Å away) move about 0.15 Å outwards. At a charge of −2, its 6 nearest S (at first 2.55 Å away) move by up to 0.4 Å outwards and 0.6 Å inwards, and two S have formed a bond of 2.09 Å. At a charge of 0, one S atom nearby moves 2.1 Å, into the empty site, and then has 2 S at 2.09 to 2.13 Å. At a charge of +2, one S atom nearby moves 2.8 Å, into the empty site, and then has 3 S at 2.10 to 2.27 Å.", "At a charge of +2 the defect can capture an electron from the conduction-band bottom, which frees 0.72 eV. Its luminescence isn't settled, since with the atoms held the charge of +1 didn't stay on the defect, so these numbers are only for information. The atoms then rearrange, by 24.5 amu^½ Å in mass-weighted distance, and give 1.04 eV to phonons, which is more than that, so it gives off no light. Of that relaxation, 0.12 eV is the correction for the cell's size, mostly for the ions' polarisation beyond it. The motion and its forces are only those within the cell. An atom moves by 1.5 Å or more, so that distance is too long if a like site lies nearer. By the forces that set off that motion, the phonons' mean energy is 6 meV, and so the Huang–Rhys factor is 174. The two states' parabolas cross 0.02 eV up, which is the classical barrier to capture without light. Any error in HSE06's gap passes into these energies. This capture is at the level (+2/+1), 0.72 eV above the valence-band top and 0.72 eV below the conduction-band bottom. That isn't among the levels above, since the state at a charge of +1 misses being stable by 0.17 eV where it comes nearest. In that state, with one unpaired electron and 76% of the atoms' spin on two S, one S atom nearby moves 2.5 Å, into the empty site, and then has 2 S at 2.10 Å.", "These further numbers aren't settled. A state at a charge of −1 isn't counted, since this method can't put a further, loosely held hole on the same footing as the trapped first one. If it is counted, then by r²SCAN's own states, at +2, +1, 0, −1, −2, −3 and −4, without the trapped one, the metastable (−1/−2) lies 0.19 eV above the valence-band top. A carrier in a wide orbital is counted from its band edge there, and moves with it from r²SCAN to HSE06. The energy of so spread a hole depends on the cell. At its one k-point, the perfect crystal's highest filled level lies 0.12 eV below the valence-band top.", "With the Fermi level at the valence-band top, the formation energy is 6.24 eV at a charge of −3. By these runs that charge is never stable.", "The size correction reaches 1.6 eV, so the energy at a charge of −4 is less sure. At a charge of +2 it has in effect become S on Hf's site beside a vacancy of S. No barrier to that change was calculated, so a plain vacancy may persist, with other levels. Only the nearest neighbours are listed, so longer bonds may be left out.", "The remaining notes are on the crystal's structure and ground state.", "The crystal lies 9 meV per atom above another structure of this formula, one from the Materials Project in space group P-3m1.", "At its size, the gap in r²SCAN is typically 20 to 40% too narrow, by our tests, and can be under half the real one."], "on_the_method": {"known_error": "This sort of defect wasn't checked systematically, but donors' levels deeper than 0.1 eV were 0.4 eV from measured ones on average, and anion vacancies' 0.6 eV; formation energies were 0.5 eV off for Schottky and Frenkel pairs, nearly all in halides, and a like calculation of neutral oxygen vacancies was 0.8 eV off."}}, "run_times": {"this_property": ["Our DFT code, HSE06 single point (12 atoms, 4×4×4 k-mesh): 33 s on 16 vCPUs (AMD EPYC).", "Our DFT code, r²SCAN single point with band energies (12 atoms, 4×4×4 k-mesh, bands at 4 k-points): 11 s on 4 vCPUs (AMD EPYC).", "Our DFT code, r²SCAN DFPT Γ-point phonons, permittivity and Born charges with their ground state (12 atoms, 5×5×5 k-mesh, further k-points of its own for the field's response): 56 s on 16 vCPUs (AMD EPYC).", "pydefect, finite-size charge corrections, 36 runs: 2 to 7 s each on 4 vCPUs (AMD EPYC), summing to 1.8 min.", "Its runs, timed or not, include those on the perfect crystal, and any on an element, but not those behind its hull of competing phases."]}}